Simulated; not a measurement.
{"property": "core-level binding energies and their shifts (XPS)", "surface": "bare Ir(111)", "species": "What this step leaves on the surface.", "notation": "A star marks what is bound to the surface.", "molecules": ["SiH₂Cl₂, dichlorosilane (DCS)"], "series": ["Core levels after a step on several surfaces: first SiH₂Cl₂ dissociates at its bond to Cl; and in this step the fragment gives Cl to the face, changing the surface", "Core levels after a step on bare Ir(111): SiH₂Cl₂ loses one Cl after another, the first as it arrives from the gas, changing the number of ligands already lost"], "slab": "The slab was cut from the bulk crystal, with 4 atomic layers. The lowest 2 are held at the bulk's places. Here its cell has 64 Ir, Si, 2 H and 2 Cl in all, on 1.02 nm², which makes 0.98 of the added species per nm².", "definition": "A binding energy is the energy that takes one electron out of that atom's core shell, with the other electrons relaxed and the nuclei held, as in the main line of an X-ray photoelectron spectrum (XPS). It counts from the Fermi level. For a shift from a gas, the clean face's work function is added. A shift is this line less the other, so that a positive one is a higher binding energy. Its initial-state part is the change in the depth of the shell's Kohn–Sham level without a hole, and its final-state part is the rest, which is negative where the hole is better screened. Satellites, multiplets and vibrations are left out.", "method": "Plane-wave PAW DFT in VASP 6.6.1, in r²SCAN, RPBE and PBEsol, all on that one structure, with a cutoff of 450 eV, real-space projectors, Gaussian smearing of 0.15 eV, a shifted 3×3 mesh, and the Coulomb kernel cut off across the vacuum. The PAW files are Ir, Si_GW, H and Cl_GW. Each energy is the difference of two self-consistent total energies, with and without the hole (ΔSCF). The hole is spherical and has no spin, and the rest of the core is frozen. The runs have no spin. The electron goes to the Fermi level. Our own classical correction, for a charge and its mirror image with the calculated dipole, takes out the repulsion of the hole's periodic images. Charges are Bader's, from critic2, and count the hole's own. They're only a rough guide to a shift, since a hole makes its atom's basin swell, and the border between two atoms of one element moves easily. So a species' gain of Bader electrons overstates what the hole draws from the slab, most of all where its atom is bonded to the surface. A bond here is a distance within about 0.4 Å of the sum of two covalent radii. For H that is 0.3 Å, so a line's fragment may be named without an H that bridges to the surface.", "scale": "The calculation gives only differences, so each functional is made to match one measured line of each element, which no shift depends on: Si 2p3/2 at 107.1 eV in SiH4 gas (our estimate from the 107.3 eV that Ozaki et al., 2016 give for Si 2p, which we take for the doublet's centre); Cl 2p3/2 at 207.39 eV in HCl gas (as given by Beach, 1985); Ir 4f7/2 at 60.8 eV from the Fermi level in iridium (as given by the X-Ray Data Booklet).", "known_errors": "Our lab check was on faces of metals, clean and with atoms or small molecules. r²SCAN missed 19 measured shifts of the substrate's own top atoms by 0.07 eV on average, or 20% of their mean size (RPBE by 0.06 eV and PBEsol by 0.06 eV), and by 0.1 at most, and had the right sign in 15 of the 15 of 0.2 eV or more. It missed 34 binding energies by 0.20 eV on average, or 0.05% (RPBE by 0.26 eV and PBEsol by 0.27 eV), and by 0.7 at most. In a change of those from one species or surface to another it missed by 0.29 eV, or 23% of the changes' mean size. That met our own marks. It had no case like this one, with such a species on this sort of substrate, so these values' errors may be larger. On the molecules by which we chose the PAW files, r²SCAN's shifts differed on average from those of all-electron PySCF, whose whole core relaxes, by 0.18 eV for Si (7%; 6 molecules; 0.11 eV in the final-state part alone) and 0.09 eV for Cl (3%; 7 molecules; 0.03 eV in the final-state part alone). No all-electron calculation has tested the frozen core of Ir. In tests on Al, Cu or Ru, a line moved by 0.02 eV on average and 0.07 at most with the holes twice as far apart, at the same coverage (6 holes, in PBEsol); by 0.01 eV on average and 0.02 at most with a finer k-mesh (6 holes, in PBEsol); by 0.04 eV on average and 0.14 at most with a cutoff of 600 eV and exact projectors (6 holes, in r²SCAN). At the top of a tall species the holes' distance moved one by 0.11 eV. No thicker slab of a metal was tested. No shift of a surface species from a free molecule was checked against measurements, and such a one also has the error of the face's vacuum level. The lines are for this coverage, and include the field of the species in the other cells. In three PBEsol tests outside metals, a quarter of the coverage moved a line by 0.14 to 0.37 eV, or 14 to 27% of the species' change to the vacuum level. A line also depends on its structure: bonds 0.02 Å shorter moved one molecule's Hf 4f by 0.22 eV.", "substrate": {"about": "Its own lines are of a hole in a supercell of 64 atoms of the bulk crystal, at the slab's calculated lattice. The scales' crystals have lattices of their own, so even a pure metal's line can differ a little from the one that sets its scale.", "binding_energy_eV": {"Ir 4f7/2": {"r²SCAN": 60.81, "RPBE": 60.81, "PBEsol": 60.81}}, "clean_face's_work_function_eV": {"r²SCAN": 5.56, "RPBE": 5.35, "PBEsol": 5.64}, "work_function_with_the_species_in_r²SCAN_eV": 4.92}, "lines": [{"line": "Si 2p3/2", "atom": "Si1", "which_is": "Si in SiH, bonded to H, and to 3 Ir of the surface", "atoms_like_it_with_itself": 1, "bond_lengths_ang": {"H": [1.48], "surface Ir": [2.3, 2.3, 2.35]}, "height_over_the_clean_face's_outermost_heavy_atom_ang": 1.7, "binding_energy_eV": {"r²SCAN": 99.5, "RPBE": 99.55, "PBEsol": 99.63}, "shifts": [{"from": "free SiH2Cl2's Si bonded to 2 H and 2 Cl", "eV": {"r²SCAN": -3.78, "RPBE": -3.79, "PBEsol": -3.46}, "initial-state_part_in_r²SCAN_eV": -0.21, "final-state_part_in_r²SCAN_eV": -3.57}], "in_r²SCAN": {"bader_charge_without_and_with_the_hole_e": [1.93, 0.56], "species'_gain_of_bader_electrons_with_the_hole": 2.04, "correction_for_the_hole's_images_already_included_eV": 0.0}}, {"line": "Cl 2p3/2", "atom": "Cl2", "which_is": "Cl, bonded to 3 Ir of the surface", "atoms_like_it_with_itself": 2, "bond_lengths_ang": {"surface Ir": [2.48, 2.5, 2.54]}, "height_over_the_clean_face's_outermost_heavy_atom_ang": 1.9, "binding_energy_eV": {"r²SCAN": 198.64, "RPBE": 198.73, "PBEsol": 198.78}, "shifts": [{"from": "free SiH2Cl2's Cl bonded to Si", "eV": {"r²SCAN": -2.25, "RPBE": -2.3, "PBEsol": -2.03}, "initial-state_part_in_r²SCAN_eV": 1.62, "final-state_part_in_r²SCAN_eV": -3.87}], "in_r²SCAN": {"bader_charge_without_and_with_the_hole_e": [-0.38, 0.0], "species'_gain_of_bader_electrons_with_the_hole": 0.66, "correction_for_the_hole's_images_already_included_eV": 0.0}}, {"line": "Ir 4f7/2", "atom": "Ir3", "which_is": "surface Ir bonded to H and 9 Ir, and to Si of the species", "atoms_like_it_with_itself": 1, "bond_lengths_ang": {"H": [1.59], "Ir": "2.66 to 2.89", "species Si": [2.35]}, "height_over_the_clean_face's_outermost_heavy_atom_ang": 0.2, "binding_energy_eV": {"r²SCAN": 60.76, "RPBE": 60.74, "PBEsol": 60.71}, "shifts": [{"from": "the substrate's own line", "eV": {"r²SCAN": -0.05, "RPBE": -0.07, "PBEsol": -0.1}, "initial-state_part_in_r²SCAN_eV": -0.31, "final-state_part_in_r²SCAN_eV": 0.26}], "in_r²SCAN": {"bader_charge_without_and_with_the_hole_e": [-0.34, -0.47], "correction_for_the_hole's_images_already_included_eV": 0.0}}, {"line": "Ir 4f7/2", "atom": "Ir4", "which_is": "surface Ir bonded to 9 Ir, and to Cl of the species", "atoms_like_it_with_itself": 6, "bond_lengths_ang": {"Ir": "2.64 to 2.77", "species Cl": [2.51]}, "height_over_the_clean_face's_outermost_heavy_atom_ang": 0.0, "binding_energy_eV": {"r²SCAN": 60.44, "RPBE": 60.45, "PBEsol": 60.46}, "shifts": [{"from": "the substrate's own line", "eV": {"r²SCAN": -0.37, "RPBE": -0.36, "PBEsol": -0.34}, "initial-state_part_in_r²SCAN_eV": -0.35, "final-state_part_in_r²SCAN_eV": -0.02}], "in_r²SCAN": {"bader_charge_without_and_with_the_hole_e": [0.06, -0.1], "range_of_the_like_atoms'_initial-state_shifts_from_this_one_eV": [-0.04, 0.07], "correction_for_the_hole's_images_already_included_eV": 0.0}}, {"line": "Ir 4f7/2", "atom": "Ir5", "which_is": "surface Ir bonded to 9 Ir, and to Si of the species", "atoms_like_it_with_itself": 2, "bond_lengths_ang": {"Ir": "2.65 to 2.82", "species Si": [2.3]}, "height_over_the_clean_face's_outermost_heavy_atom_ang": 0.0, "binding_energy_eV": {"r²SCAN": 60.37, "RPBE": 60.38, "PBEsol": 60.37}, "shifts": [{"from": "the substrate's own line", "eV": {"r²SCAN": -0.44, "RPBE": -0.43, "PBEsol": -0.44}, "initial-state_part_in_r²SCAN_eV": -0.57, "final-state_part_in_r²SCAN_eV": 0.13}], "in_r²SCAN": {"bader_charge_without_and_with_the_hole_e": [-0.48, -0.58], "range_of_the_like_atoms'_initial-state_shifts_from_this_one_eV": [0.0, 0.07], "correction_for_the_hole's_images_already_included_eV": 0.0}}], "agreement_of_the_functionals": {"shifts_whose_sign_they_agree_on": 4, "shifts_whose_sign_they_disagree_on": 0, "other_shifts_within_0.1_eV_of_zero_in_one_or_more": 1, "their_mean_span": "0.14 eV, or 10% of the shifts' mean size"}, "clean_face's_top_atoms'_binding_energies_in_r²SCAN_eV": ["Ir bonded to 9 Ir, 0.0 Å deep: 60.34", "Ir bonded to 12 Ir, 2.2 Å deep: 60.96"], "structure": {"about": "In Å, with z along the outward normal. The atoms with lines are numbered, and the rest of the species and the slab's nearest atoms follow.", "cell_ang": [[10.844, 0.0, 0.0], [-5.422, 9.391, 0.0], [0.0, 0.0, 20.0]], "atoms": ["Si1 0.00 0.00 0.00", "Cl2 2.87 3.10 0.20", "Ir3 1.54 -0.90 -1.53", "Ir4 -2.60 6.18 -1.75", "Ir5 0.12 1.53 -1.71", "H 0.01 -0.01 1.48", "Cl -1.22 5.39 0.19", "H 1.93 -1.11 0.00", "Ir -1.28 -0.90 -1.68", "Ir 4.24 3.86 -1.73", "Ir -1.24 3.80 -1.73", "Ir 1.48 3.85 -1.75", "Ir 0.17 6.21 -1.74", "Ir 2.88 1.47 -1.75", "Ir -3.92 6.98 -3.89", "Ir -2.58 4.62 -3.94", "Ir -1.23 2.29 -3.90", "Ir -1.23 6.97 -3.95", "Ir 4.23 -0.84 -1.77", "Ir -5.30 6.16 -1.76", "Ir 1.48 2.26 -3.94", "Ir -3.95 3.81 -1.77", "Ir -2.61 1.49 -1.76", "Ir 0.13 -0.08 -3.92", "Ir 2.82 -0.06 -3.89"]}, "run_times": ["the ground state of a slab in VASP, in PBEsol and then RPBE and then r²SCAN (69 atoms): 1,664 s on 16 vCPUs (AMD EPYC).", "a core hole of a slab in VASP, in PBEsol and then RPBE and then r²SCAN, 5 runs (69 atoms): 1,328 to 1,993 s each on 16 vCPUs (AMD EPYC)."]}